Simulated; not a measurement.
{"property": "binding of a point defect to a dislocation", "host": "SiC", "host_structure": "4H", "dislocation": "basal 90° Shockley partial", "burgers_vector": "1/3⟨1-100⟩, 1.78 Å long", "line": "⟨11-20⟩", "glide_plane": "(0001)", "core": "Si core", "form": "glide set, with the double-period reconstruction", "defect": "P in place of C", "series": ["Substitutes for C, and its vacancy, at the basal 90° Shockley partial (Si core; double period) in 4H-SiC, by defect", "P in place of C at the dislocations of 4H-SiC, by dislocation"], "definition": "The defect's energy in the perfect crystal less that at its best place found at the core, each over the same cell without it, so that a positive value means attraction. The defect is defined by the atoms added and removed, and may take any shape. The main value has the Fermi level at the middle of each method's own gap, and on each side the charge that HSE06 makes stable there, among those found. The cores' own bands keep their filling.", "cell": "A periodic cell of 896 atoms, 12.3 Å long along the line, has two straight dislocations of opposite sign, joined by a ribbon of single Shockley stacking fault. Each lies 19 Å from the nearest other, and the cell was strained to cancel its mean stress, except along the line. The two cores are chemically unlike. One dislocation takes the defect.", "method": "Plane-wave PAW DFT in our DFT code, at 0 K, with no vibrations or spin–orbit coupling. Every run has a cutoff of 330 eV (the middle of its fade, and below the program's default for many elements) and Gaussian smearing of 0.01 eV. r²SCAN relaxed the structures, at its own lattice. The values in HSE06 and a dielectric-dependent r²SCAN hybrid (15.1% exact exchange, which is 1/ε∞ in r²SCAN) are single points on those. Each supercell's energy follows our DFT code's search for lower electronic states, magnetic ones included. The reference is a perfect supercell of 896 atoms with the same length along the line. Forces are under 0.02 eV/Å, at the k-point (¼, ¼, ¼). Charged cells have Kumagai and Oba's correction, with r²SCAN's static permittivity (a mean of 10.0), and the two cells are aligned by the potential at the atoms farthest from the cores. A charge counts only where our own test finds its carriers bound to the defect, and not spread through the cell or along a core. A carrier that only a hybrid's own relaxation would trap is missed.", "search": "At the core the learned potential PET-MAD made 64 relaxations, from unlike sites and from random leaps. At each charge of the main search another learned potential relaxed 44 starts. DFT relaxed 18 structures: the lowest of those and some sites picked for their strain or bonding, and at other charges its own lowest and some with a bond opened. The perfect crystal was searched likewise, with 5 in DFT.", "known_errors": "This kind of calculation missed its small check against measurements. In Si, r²SCAN binds neutral O 44% and neutral B 90% more strongly than measured, and neutral Au 53% more weakly, though measurements average over sites. A weaker check of sites, mostly against images of nitride alloys, passed with 9 of 10: in eight cases in GaN, AlN and diamond (four from one experiment) r²SCAN puts the solute on the observed side of the core, as its size alone would, and in GaN it picks the dislocation that gathers more Al, but not the one that gathers more Mg. Binding energies in other hosts, and the charge levels, are unchecked. In 15 repeats, a cell with 1.8 times the atoms changed r²SCAN's binding by 0.025 eV (3%) on average, and by up to 0.08 eV (20%) for a charged dopant in GaAs. In 5, a longer line changed it by 0.016 eV (1%) on average. In 29 random cases, two searches from different seeds, one twice as wide and neither with exchanges of atoms, gave main values within 0.05 eV in 25. For a vacancy and an interstitial in SiC they differed by 0.6 and 0.7 eV (19 and 66%). In 6 cases the energy at some charge differed by over 0.1 eV, so the other charges and the levels are less sure. On 67 bindings in 14 semiconductors, r²SCAN in VASP differed by 0.024 eV (2%) on average, and at most by 0.18 eV (43%), for Cu in InP. That leaves out five in which VASP ended in another spin state, and those in which it gave no value. In 58 tests of r²SCAN, PBEsol and RPBE on small cells, these settings gave forces within 0.5% of those at 600 eV with the default cores.", "charge": {"at_the_core": 1, "in_the_perfect_crystal": 1}, "binding_energy_eV": {"r²SCAN": 1.65, "HSE06": 1.62, "dielectric-dependent r²SCAN hybrid": 1.69}, "agreement": "All find attraction. They span 0.07 eV, or 4% of their mean size.", "by_charge": {"+1": {"r²SCAN at the core": "4 Si at 2.18–2.28 Å, 0.0 μB", "r²SCAN in the perfect crystal": "4 Si at 2.15 Å, 0.0 μB", "binding_eV": {"r²SCAN": 1.65, "HSE06": 1.62}}, "0": {"r²SCAN at the core": "4 Si at 2.16–2.20 Å, 1.0 μB, but not stable while the clean core is neutral, so the core itself may hold these carriers", "r²SCAN in the perfect crystal": "leaves electrons in a band"}, "−1": {"r²SCAN at the core": "4 Si at 2.16–2.18 Å, 0.0 μB, but not stable while the clean core is neutral, so the core itself may hold these carriers", "r²SCAN in the perfect crystal": "leaves electrons in a band"}, "−3": {"r²SCAN at the core": "leaves electrons in a band", "r²SCAN in the perfect crystal": "not calculated"}}, "charge_levels": {"about": "Transitions between the charges that count, in eV above the perfect crystal's valence edge, so with no shallow, hydrogen-like ones. HSE06 has only the charges that r²SCAN makes stable in or near its gap, at the core or in the crystal. The core's are given only within the window in which the clean core stays neutral, as judged by the clean array's bands and by opening a bond to trap two carriers.", "r²SCAN": {"crystal's_gap": 2.61, "in_the_perfect_crystal": "none found", "window": [0.48, 2.4], "at_the_core": "none found", "binding_eV_with_the_Fermi_level_at_the_window's_ends": [1.65, 1.65]}, "HSE06": {"crystal's_gap": 3.14, "in_the_perfect_crystal": "none found", "window": [0.6, 2.91], "at_the_core": "none found", "binding_eV_with_the_Fermi_level_at_the_window's_ends": [1.62, 1.62]}}, "by_place": {"about": "r²SCAN's binding at each unlike place that it relaxed, with the charge +1 there and in the perfect crystal. The crystal has hexagonal and cubic sites, and the reference is the lower, so a place of the other sort includes their difference.", "columns": ["x from the core's middle (Å)", "y", "the clean site's volume (% over the crystal's)", "nearest atoms", "binding (eV)"], "rows": [[1.8, -2.5, 13.0, "4 Si at 2.18–2.28 Å", 1.65], [-1.0, -2.6, 8.6, "4 Si at 2.15–2.25 Å", 1.28], [-0.9, -2.6, 8.3, "4 Si at 2.16–2.23 Å", 1.06], [0.6, -0.2, 2.7, "4 Si at 2.12–2.18 Å", 0.45], [-0.4, -0.1, 2.7, "4 Si at 2.15–2.21 Å", 0.29], [-5.3, -10.3, 0.0, "4 Si at 2.15–2.16 Å", 0.17, "between the dislocations"], [2.6, 2.4, -4.5, "4 Si at 2.11–2.13 Å", -0.51]]}, "structures_in_r²SCAN": {"about": "Of the main states. Atoms are given in Å from the guest, with z along the line, and at the core y normal to (0001). The crystal's nearest neighbours are 1.89 Å apart. A Löwdin charge depends on its basis, and suits only a comparison of the two places.", "clean_core": {"period_ang": 6.16, "in_6.16_ang_of_line": {"rings_of_3_4_5_or_7_atoms": {"5": 4, "7": 8}, "atoms_without_their_four_usual_neighbours": {"Si bonded to 3 C and 1 Si": 4}}, "shortest_and_longest_bonds_ang": {"Si–C": [1.83, 2.04], "Si–Si": [2.33, 2.33]}, "least_and_greatest_bond_angle_deg": [94, 134]}, "at_the_core": {"ang_from_the_core's_middle": 3.1, "side": "away from the extra half-plane (stretched)", "clean_site's_Voronoi_volume_percent_over_the_crystal's": 13.0, "clean_site's_neighbours": {"Si": 4}, "electron's_potential_energy_at_the_clean_site_over_the_far_atoms'_eV": -0.56, "nearest_atoms": "4 Si at 2.18–2.28 Å", "ang_off_its_site": 0.07, "host_atoms_that_moved_over_0.3_bonds": 0, "Lowdin_charge_e": -0.16, "moment_added_to_the_cell_muB": 0.0, "charge_correction_eV": 0.06, "atoms": ["P 0.00 0.00 0.00", "Si 1.24 0.54 1.72", "Si 1.27 0.54 -1.72", "Si 0.05 -2.25 0.01", "Si -2.20 0.59 0.08", "C 0.19 -0.18 -3.10", "C 0.18 -0.18 3.13", "C 1.41 2.40 1.51", "C -2.77 -0.11 -1.54", "Si 0.70 3.11 -0.12", "C -1.78 -2.71 0.03", "C -2.78 -0.11 1.68", "C 1.57 2.38 -1.61", "C 0.99 -2.75 -1.53", "C 0.99 -2.75 1.56", "C 2.94 -0.21 1.57", "C 2.95 -0.23 -1.54"]}, "in_the_perfect_crystal": {"nearest_atoms": "4 Si at 2.15 Å", "ang_off_its_site": 0.03, "host_atoms_that_moved_over_0.3_bonds": 0, "Lowdin_charge_e": -0.11, "moment_added_to_the_cell_muB": 0.0, "charge_correction_eV": 0.07, "atoms": ["P 0.00 0.00 0.00", "Si -1.01 0.74 1.74", "Si -1.01 0.74 -1.74", "Si 2.02 0.74 0.00", "Si 0.00 -2.15 0.00", "C 0.91 -2.54 1.57", "C 0.91 -2.54 -1.57", "C -1.81 -2.54 0.00", "C 0.00 0.02 3.12", "C 0.00 0.02 -3.12", "C 2.71 0.02 1.57", "C 2.71 0.02 -1.57", "C -2.72 0.03 -1.56", "C -2.72 0.03 1.56", "C 1.81 2.59 0.00", "C -0.91 2.59 1.57", "C -0.91 2.59 -1.57", "Si 0.00 3.18 0.00"]}}, "run_times": ["r²SCAN relaxation of the host alone in the dipole's cell, with a search for lower electronic states, in our DFT code (896 atoms): 516 s on 32 vCPUs (AMD EPYC).", "a search of a defect's sites and shapes, with the learned potential PET-MAD, 2 runs (896 atoms): 209 to 354 s each on 16 vCPUs (AMD EPYC, Intel Xeon).", "r²SCAN relaxation of the defect in the dipole's cell, with a search for lower electronic states, in our DFT code, 18 runs (896 atoms): 31 to 69 s each on one H100.", "relaxations with a learned potential, and not DFT, 7 runs (896 atoms): 5 to 18 s each on one shared H100.", "r²SCAN relaxation of the host after the guest has left, in the dipole's cell, with a search for lower electronic states, in our DFT code, 4 runs (896 atoms): 34 to 37 s each on one H100.", "HSE06 single point of the defect in the dipole's cell, with a search for lower electronic states, in our DFT code, 2 runs (896 atoms): 61 to 62 s each on one H100.", "HSE06 single point of the host alone in the dipole's cell, with a search for lower electronic states, in our DFT code (896 atoms): 58 s on one H200.", "r²SCAN relaxation of carriers that the clean core traps, in the dipole's cell, with a search for lower electronic states, in our DFT code, 2 runs (896 atoms): 600 to 648 s each on 32 vCPUs (AMD EPYC).", "HSE06 single point of carriers that the clean core traps, in the dipole's cell, with a search for lower electronic states, in our DFT code (896 atoms): 62 s on one H200.", "dielectric-dependent r²SCAN hybrid single point of the defect in the dipole's cell, with a search for lower electronic states, in our DFT code (896 atoms): 85 s on one H100.", "dielectric-dependent r²SCAN hybrid single point of the host alone in the dipole's cell, with a search for lower electronic states, in our DFT code (896 atoms): 86 s on one H100.", "r²SCAN relaxation of the host alone in the perfect supercell, with a search for lower electronic states, in our DFT code (896 atoms): 455 s on 32 vCPUs (AMD EPYC).", "r²SCAN relaxation of the defect in the perfect supercell, with a search for lower electronic states, in our DFT code, 5 runs (896 atoms): 31 to 65 s each on one H100.", "HSE06 single point of the defect in the perfect supercell, with a search for lower electronic states, in our DFT code (896 atoms): 61 s on one H100.", "HSE06 single point of the host alone in the perfect supercell, with a search for lower electronic states, in our DFT code (896 atoms): 61 s on one H200.", "dielectric-dependent r²SCAN hybrid single point of the defect in the perfect supercell, with a search for lower electronic states, in our DFT code (896 atoms): 86 s on one H100.", "dielectric-dependent r²SCAN hybrid single point of the host alone in the perfect supercell, with a search for lower electronic states, in our DFT code (896 atoms): 88 s on one H100."]}